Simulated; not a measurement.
{"material": "Pmc2₁ ScAlN₂(100) on Fm-3m Au(111)", "what": "A dielectric film's permittivity, and the inverse capacitance of its ideal interface, calculated in r²SCAN+rVV10", "check_against_measurements": "The interface capacitance from this method failed its check against measurements, so it is only an ideal, abrupt interface's and shouldn't be taken for a real device's. On six measured capacitors it did worse than guessing, being about 60 m²/F too low for two of amorphous Al₂O₃, for which sapphire stood in, and from 7 too low to 9 too high for the others. The permittivities were far better than guessing, but also missed the bars that were set beforehand: the static one through a few crystals with soft modes, and the electronic one narrowly.", "cell": {"method": "Both lattices are from r²SCAN+rVV10 in VASP, and the electrode is strained to fit the film. This is the pair's smallest fit, whose faces needn't be those that would grow. The learned potential PET-MAD, with D3's dispersion, relaxed 32 placings and chose the endings and how the two lie. r²SCAN+rVV10 in our DFT code then relaxed the stack to 0.01 eV/Å, within any symmetry that it nearly had, and with the electrode's last 3 Å held where that potential left it. The DFT runs have no spin. It wasn't searched for unstable modes, and nothing tests whether the two would react.", "film": {"bulk_lattice_lengths_A": [3.322, 5.916, 4.934], "atoms": 56, "thickness_between_outer_atoms_A": 21.5, "plane_at_the_interface_before_relaxing": "2 Al and 2 N"}, "electrode": {"bulk_lattice_lengths_A": [4.112, 4.112, 4.112], "atoms": 20, "thickness_between_outer_atoms_A": 9.6, "plane_at_the_interface_before_relaxing": "4 Au", "strain_in_the_plane": "+1.7% and −2.0%"}, "shortest_distance_across": "2.24 Å, from the electrode's Au to the film's N"}, "warnings": ["The film is one ordered cell that stands in for an alloy, and its face is named on that cell's axes."], "definitions": "The permittivity is along the film's normal. For a film of thickness t, 1/C per area is t/(ε ε₀) plus this one interface's inverse capacitance, and a capacitor's other interface adds its own. t counts from where the film would begin if all its atoms had the density of its middle, and each Å by which that plane is moved into the film adds 11.29/ε m²/F. A negative value only means that the film acts thinner than t. The added oxide thickness is the same quantity in Å of SiO₂. The electrode's imperfect screening is included. A small part of that, the Fermi level's rise within its bands, was worked out from its levels outside the program. Here t counts from 1.23 Å above the electrode's highest atom. Our DFT code's own output counts t from the input's dielectric_boundary, midway between the two sides, and lacks that small part, so it prints another value.", "with_relaxed_ions": {"method": "r²SCAN+rVV10, on 5×5 k-points with 0.15 eV of Gaussian smearing. A charged sheet over the film draws in 3×10¹² holes per cm², and the values come from a straight line through the potential's change in the film. The ions relax in its field, at 0 K, with the film free along its normal and in shear but clamped in its plane. Constant forces cancel those that the first relaxation left. Electrons were tried first, with frozen ions, and gave no value.", "program": "Our DFT code (PAW, 500 eV)", "known_error": "The permittivity was a median of 4% from measurements at room temperature, on 39 crystals, but four of the five measured above 30 came out 18 to 110% too high. The inverse capacitance failed its check, and in trials on about 40 stacks a thicker film, a tighter relaxation or an electrode's finer k-mesh moved it by up to 0.8 m²/F, but for one that then fell into another structure.", "warnings": ["Some of these results are doubtful; see the notes after them."], "errors_from_the_lines_bend_and_any_leak_alone": {"permittivity": 0.03, "inverse_capacitance_m2_per_F": 0.04}, "static_permittivity": 10.5, "inverse_interface_capacitance_m2_per_F": -0.2, "added_oxide_thickness_A": -0.1, "notes_on_the_results": {"warnings": ["The gate stack's results may be far off because 0.6% of the carriers leaked into the film. Try fewer carriers or a smaller smearing width. If the film atoms closest to the channel are conducting, move dielectric_boundary past them."]}}, "with_frozen_ions": {"method": "r²SCAN+rVV10, on 5×5 k-points with 0.15 eV of Gaussian smearing. A charged sheet over the film draws in 3×10¹² holes per cm², and the values come from a straight line through the potential's change in the film. The ions are frozen. Electrons were tried first, with frozen ions, and gave no value.", "program": "Our DFT code (PAW, 500 eV)", "known_error": "The permittivity was 5% too high on average, against 36 measured crystals. This inverse capacitance wasn't compared with measurements. A k-mesh twice as fine moved it by up to 0.3 m²/F on ten electrodes. VASP repeated it within 0.5 on five of the six stacks that had a value in both codes.", "warnings": ["Some of these results are doubtful; see the notes after them."], "errors_from_the_lines_bend_and_any_leak_alone": {"permittivity": 0.008, "inverse_capacitance_m2_per_F": 0.03}, "electronic_permittivity": 5.41, "inverse_interface_capacitance_m2_per_F": -0.7, "added_oxide_thickness_A": -0.3, "notes_on_the_results": {"warnings": ["The gate stack's results may be far off because 0.6% of the carriers leaked into the film. Try fewer carriers or a smaller smearing width. If the film atoms closest to the channel are conducting, move dielectric_boundary past them."]}}, "bulk_crystal": {"method": "The dielectric response of the film's bulk crystal in r²SCAN+rVV10, along the film's normal, at 0 K and in a fixed cell", "program": "our DFT code", "known_error": "Against measurements, the electronic value was 5% too high on average (41 crystals). The static one was a median of 5% off (43), but up to 60% too high where a mode is soft, and over three times too high in rutile.", "pressure_at_this_lattice_GPa": -0.7, "static_permittivity": 10.5, "electronic_permittivity": 5.41}, "structure": {"about": "As relaxed above. The first 56 atoms are the film's.", "cell_in_the_plane_A": [[4.934, 0.0], [0.0, 5.916]], "symbols": "Sc Sc N N Al Al N N Sc Sc N N Al Al N N Sc Sc N N Al Al N N Sc Sc N N Al Al N N Sc Sc N N Al Al N N Sc Sc N N Al Al N N Sc Sc N N Al Al N N Au Au Au Au Au Au Au Au Au Au Au Au Au Au Au Au Au Au Au Au", "positions_A": "4.93 4.90 39.24; 2.46 1.01 39.24; 2.08 4.94 39.10; 4.55 0.97 39.10; 2.54 3.92 37.57; 0.08 1.99 37.57; 4.44 3.79 37.62; 1.97 2.13 37.62; 4.94 4.88 35.93; 2.47 1.03 35.93; 2.16 4.83 35.89; 4.63 1.09 35.89; 2.57 3.90 34.25; 0.11 2.02 34.25; 4.46 3.79 34.26; 1.99 2.12 34.26; 4.95 4.88 32.60; 2.48 1.03 32.60; 2.17 4.83 32.59; 4.64 1.08 32.59; 2.58 3.90 30.94; 0.11 2.01 30.94; 4.46 3.79 30.94; 1.99 2.12 30.94; 4.95 4.88 29.28; 2.49 1.03 29.28; 2.18 4.83 29.28; 4.64 1.08 29.28; 2.58 3.90 27.62; 0.11 2.01 27.62; 4.46 3.79 27.62; 2.00 2.13 27.62; 4.95 4.88 25.96; 2.49 1.03 25.96; 2.18 4.83 25.96; 4.65 1.08 25.96; 2.58 3.90 24.30; 0.11 2.01 24.30; 4.46 3.79 24.30; 2.00 2.12 24.30; 4.95 4.88 22.63; 2.49 1.03 22.63; 2.18 4.83 22.65; 4.64 1.08 22.65; 2.58 3.89 21.01; 0.11 2.02 21.01; 4.46 3.80 20.97; 1.99 2.12 20.97; 4.94 4.89 19.28; 2.47 1.02 19.28; 2.15 4.84 19.38; 4.62 1.07 19.38; 2.56 3.88 17.81; 0.09 2.03 17.81; 4.39 3.74 17.70; 1.92 2.17 17.70; 3.74 5.17 6.00; 2.09 5.17 8.43; 2.92 0.74 10.79; 3.73 5.18 13.13; 2.08 5.17 15.61; 3.74 2.22 6.00; 2.09 2.22 8.43; 2.89 3.69 10.78; 3.73 2.22 13.16; 2.10 2.12 15.47; 1.28 0.74 6.00; 4.56 0.74 8.43; 0.43 2.22 10.78; 1.27 0.73 13.13; 4.54 0.74 15.61; 1.28 3.70 6.00; 4.56 3.70 8.43; 0.45 5.17 10.79; 1.26 3.69 13.16; 4.57 3.79 15.47"}, "run_times": ["structure search with the learned potential PET-MAD and D3 (76 atoms): 172 s on 16 vCPUs (AMD EPYC).", "r²SCAN+rVV10 relaxation of the stack in our DFT code (76 atoms): 191 s on 16 vCPUs (AMD EPYC).", "r²SCAN+rVV10 gating of the stack with frozen ions in our DFT code, 2 runs (76 atoms): 238 to 284 s each on 16 vCPUs (AMD EPYC).", "r²SCAN+rVV10 gating of the stack with relaxed ions in our DFT code (76 atoms): 1,879 s on 16 vCPUs (Intel Xeon).", "r²SCAN+rVV10 dielectric response of the bulk crystal in our DFT code (8 atoms): 21 s on 16 vCPUs (AMD EPYC)."]}